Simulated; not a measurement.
{"formula": "Sr3Ga3Ge2TaO14", "space_group": "P321", "property": "Seebeck coefficient against doping and temperature", "of": {"carriers": "holes"}, "method": {"name": "Boltzmann equation at a constant relaxation time, on r²SCAN's bands with spin–orbit coupling", "program": "The DFT code and BoltzTraP2 26.3.1"}, "notes": ["BoltzTraP2 interpolated the bands from 60 k-points that symmetry leaves distinct, and misses further points near the edges by about 3 meV.", "Each mass is that of one parabolic band with as many holes and the same conductivity or Seebeck coefficient.", "The values without an axis are for grains of all orientations side by side.", "While one sign of carrier conducts, the coefficient depends on how the relaxation time changes with energy, and not on its length. The second set of values has scattering in proportion to the density of states, which in doped crystals missed measurements by more, nearly always falling short, and sometimes had the wrong sign.", "Doping only moves the Fermi level in the static crystal's bands, which is crude at 10²¹ per cm³. Phonon drag and polarons are left out, and whether the crystal can be so doped or so heated isn't calculated.", "The remaining notes are on the crystal's structure and ground state.", "In a wide-gap oxide of Ti, V, Nb, Ta, Mo or W, the gap in r²SCAN is typically 0 to 15% below the measured edge of absorption, by our tests."], "caution": "Some of these results are doubtful; see the notes after them.", "structure": {"cell": {"a": 8.395, "c": 5.118}, "sites": [["Sr", "3e", 0.4248, 0, 0], ["Ga", "3f", 0.7516, 0, 0.5], ["Ge", "2d", "1/3", "2/3", 0.4688], ["Ta", "1a", 0, 0, 0], ["O", "2d", "1/3", "2/3", 0.8038], ["O", "6g", 0.0905, 0.2183, 0.7674], ["O", "6g", 0.1589, 0.6951, 0.3204]], "relaxed_in": "r²SCAN", "starting_structure": "a calculated one from the Materials Cloud three-dimensional crystals database, as copied in the data set Massive Atomic Diversity"}, "values": {"net_doping_per_cm3": [1e+18, 1e+19, 1e+20, 1e+21], "seebeck_coefficient_microvolt_per_K": {"300 K": [755, 557, 360, 164], "600 K": [799, 601, 402, 201], "900 K": [827, 628, 430, 230]}, "seebeck_coefficient_with_scattering_by_density_of_states_microvolt_per_K": {"300 K": [663, 466, 274, 126], "600 K": [767, 569, 371, 179], "900 K": [805, 607, 408, 210]}, "seebeck_coefficient_by_axis_microvolt_per_K": {"a": {"300 K": [714, 516, 319, 133], "600 K": [795, 597, 399, 205], "900 K": [848, 650, 452, 258]}, "c": {"300 K": [766, 568, 370, 171], "600 K": [800, 602, 403, 201], "900 K": [822, 624, 425, 224]}}, "conductivity_over_relaxation_time_1e18_per_ohm_m_s": {"300 K": [0.0054, 0.054, 0.54, 4.8], "600 K": [0.0035, 0.035, 0.35, 3.2], "900 K": [0.0024, 0.024, 0.24, 2.2]}, "conductivity_over_relaxation_time_by_axis_1e18_per_ohm_m_s": {"a": {"300 K": [0.0017, 0.017, 0.16, 1.2], "600 K": [0.00088, 0.0088, 0.087, 0.77], "900 K": [0.00064, 0.0064, 0.064, 0.6]}, "c": {"300 K": [0.013, 0.13, 1.3, 12], "600 K": [0.0087, 0.087, 0.86, 8.0], "900 K": [0.006, 0.06, 0.6, 5.5]}}, "fermi_level_below_the_valence_band_top_eV": {"300 K": [-0.16, -0.1, -0.04, 0.03], "600 K": [-0.38, -0.27, -0.15, -0.02], "900 K": [-0.63, -0.45, -0.27, -0.08]}, "conductivity_mass_in_electron_masses": {"300 K": [5.2, 5.2, 5.3, 5.9], "600 K": [8.1, 8.1, 8.2, 8.9], "900 K": [12, 12, 12, 13]}, "seebeck_mass_in_electron_masses": {"300 K": [7.6, 7.6, 7.6, 7.0], "600 K": [5.3, 5.3, 5.3, 4.9], "900 K": [4.4, 4.4, 4.4, 4.1]}, "highest_power_factor_over_relaxation_time_1e10_W_per_m_K2_s": {"300 K": 13, "600 K": 13, "900 K": 12}, "doping_at_that_power_factor_per_cm3": {"300 K": 8e+20, "600 K": 1e+21, "900 K": 1e+21}, "seebeck_coefficient_at_that_power_factor_microvolt_per_K": {"300 K": 187, "600 K": 201, "900 K": 230}, "gap_of_these_bands_eV": 4.26}, "ground_state": {"method": "r²SCAN", "program": "dft", "energy_above_hull_meV_per_atom": 0, "magnetic_order": "none"}, "notes_on_the_results": {"notes": ["The holes are so heavy that they may hop rather than move in bands, which the calculation assumes.", "The bands have a gap of 4.26 eV, against a gap of 4.28 eV without spin–orbit coupling.", "Within 0.3 eV of their top, the valence bands have maxima at a point near k = (0, 0, 0.35) (2 valleys), at M (one valley, 0.04 eV lower), at A (one valley, 0.09 eV lower), at Γ (one valley, 0.16 eV lower) and further off at other points. Here k is in the reciprocal axes of the conventional cell. Valleys with a barrier of under 15 meV between them count as one.", "The highest power factor is sought among the dopings of 10¹⁷ to 10²¹ per cm³ that give the coefficient the carriers' own sign, and leave the Fermi level within 0.5 eV of the gap. At 600 and 900 K it is still rising at one of those limits."], "on_the_method": {"known_error": "In our only tests with gaps over 1 eV in r²SCAN, on three oxides and TiCoSb, whose gaps reach 2.2 eV, it fell short of all 14 measured coefficients, typically by a third."}}, "run_times": {"this_property": ["r²SCAN+SOC single point with band energies, 3 runs (23 atoms, 36 k-points): from 42 s (bands at 12 k-points) to 78 s (bands at 57 k-points) on 16 vCPUs (AMD EPYC), summing to 2.9 min.", "BoltzTraP2, band interpolation and Boltzmann transport (23 atoms, 38 bands, 60 irreducible k-points): 10 s on 4 vCPUs (Intel Xeon).", "BoltzTraP2, band interpolation and search for valleys (23 atoms, 38 bands, 60 irreducible k-points): 3 s on 4 vCPUs (Intel Xeon).", "Together these used 47 vCPU-minutes."]}}